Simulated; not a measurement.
{"formula": "SrY4S6", "space_group": "Cmcm", "property": "orbital make-up of the electronic states", "method": {"name": "r²SCAN, with Löwdin's projections of the states", "program": "our DFT code", "known_error": "In our tests on 61 crystals, our DFT code and VASP agreed within 0.05 eV on a centre and 1 point on a share nine times in ten, but another choice of orbitals often changes a share by 10 to 60% of itself, and typically moves a centre by 0.1 eV, or by 0.3 for an early metal's d and 0.7 for a metal's p."}, "notes": ["Our DFT code projects the states on free atoms' orbitals, made orthogonal by Löwdin's method, and our own script averages over energy, so counts and shares are approximate.", "A shell's centre is the mean energy of the middle 80% of its filled states, over all its element's atoms, and its marks are the means around their 10% and 90% points. Its count includes its share of the bonds, so a formally empty shell has one too.", "Energies are from the Fermi level, and states are counted down to −17 eV. A shell may have gaps between its marks, so its centre is a mean and needn't be a level. Weight in a distant band can pull a mark far out, and the centre too.", "Densities of states are of both spins, and are converged to about 5%, except beside narrow peaks and in dips. Those at the Fermi level are averaged over about 0.1 eV, so beside a steep edge they take in its tail.", "The rest of the states lies in shells that aren't named, such as most elements' outer s, or in no orbital, as between the atoms. Most metals' empty p shells aren't projected on, so their neighbours' counts and shares take in part of that weight.", "The empty d shell of Sr is projected on for the shares, and not for the counts.", "The d shells of Sr and Y are wide enough to take in part of the neighbours' states, so their weight in the filled states and at the Fermi level can be too high."], "values": {"filled_shells": {"Y 4d": {"electrons_per_atom": 2.0, "centre_eV": null, "lower_mark_eV": null, "upper_mark_eV": -0.4}, "S 3p": {"electrons_per_atom": 4.8, "centre_eV": -4.56, "lower_mark_eV": -6.0, "upper_mark_eV": -3.2}}, "states_at_the_fermi_level_per_eV_per_atom": 0.29, "mean_states_per_eV_per_atom_in_ranges_from_the_fermi_level": {"−1.5 to 0 eV": 0.12, "−0.3 to 0 eV": 0.26, "0 to 0.3 eV": 0.34, "0 to 1.5 eV": 0.41}, "shares_at_the_fermi_level_percent": {"Y 4d": 80, "S 3p": 11, "Sr 4d": 2, "the rest": 7}, "states_at_the_fermi_level_per_eV_per_atom_of_its_element": {"Sr 4d": 0.066, "Y 4d": 0.64, "S 3p": 0.06}}, "structure": {"cell": {"a": 3.938, "b": 12.959, "c": 20.168}, "sites": [["Sr", "4c", 0, 0.1577, 0.25], ["Y", "8f", 0, 0.0946, 0.6291], ["Y", "8f", 0, 0.3629, 0.5406], ["S", "4a", 0, 0, 0], ["S", "4c", 0, 0.8239, 0.25], ["S", "8f", 0, 0.2705, 0.0853], ["S", "8f", 0, 0.4573, 0.6604]], "relaxed_in": "r²SCAN", "starting_structure": "a calculated one from the Alexandria database"}, "ground_state": {"method": "r²SCAN", "program": "our DFT code", "energy_above_hull_meV_per_atom": 21, "magnetic_order": "none"}, "notes_on_the_results": {"notes": ["Part of Y 4d lies far down, among the s bands, which pull its lower mark down to −12.4 eV, and can pull its centre too, which comes out at −4.77 eV, so neither is given as a value.", "Within 1.5 eV of the Fermi level the density of states, per eV and atom and averaged over about 0.1 eV, is highest (0.62) at the upper end of that range. Unaveraged, it is under 0.002, as in a gap or a very light band, from about −2.43 to −1.48 eV."]}, "run_times": {"this_property": ["Our DFT code, r²SCAN single point with density of states, 2 runs (22 atoms, 300 k-points, 1,156-point k-mesh for the density of states): 1.7 to 2.0 min each on 16 vCPUs (AMD EPYC).", "Of these, the runs added for the analysis of the shells (methods run: r²SCAN) used 32 vCPU-minutes.", "Of these, the runs added for the analysis of the Fermi level (methods run: r²SCAN) used 27 vCPU-minutes.", "A calculation may also rest on runs that weren't added for it."]}}